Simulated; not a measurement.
{"formula": "Co2MnGa", "space_group": "Fm-3m", "property": "core-level shift in X-ray photoemission", "of": {"line": "Mn 2p", "reference": "ferromagnetic MnP, in space group 62"}, "method": {"name": "r²SCAN without spin–orbit coupling, with a core electron lifted to the Fermi level on one atom in a supercell of 32 atoms, and the valence electrons relaxed (ΔSCF). Our own script subtracts the reference crystal's result", "program": "VASP 6.6.1", "known_error": "Our only tests on magnets were ten lines of Fe, Co, Ni, NiO, Co₃Sn₂S₂, CuBi₂O₄ and VN (to which r²SCAN gives moments), of which divalent Cu's lay 1.5 eV below the measured one, and the others from 0.7 below to 0.4 above, while in ionic oxides without moments most lines were about 1 eV too high."}, "notes": ["A positive shift is a higher binding energy than the reference's. The initial-state part is from the level's depth in the ground state, and the screening part is positive where the hole is screened less well than in the reference. Satellites, vibrations and surfaces are left out.", "The level's depth is from the crystal's own cell, and the screening part from two runs of the supercell with the same settings, with the hole and without. There the hole's atom is a species of its own, and the others may have softer PAW files.", "The reference was calculated at its measured structure.", "The remaining notes are on the crystal's structure and ground state.", "r²SCAN puts the magnetic metals Cr, Fe and Co too low in energy beside many of their compounds, so one that has been made can seem unstable, most of all where that element is among its competing phases.", "r²SCAN can give a metal moments that are too large, or that the real one lacks, and can choose the wrong order."], "structure": {"cell": {"a": 5.677}, "sites": [["Co", "8c", 0.25, 0.25, 0.25], ["Mn", "4a", 0, 0, 0], ["Ga", "4b", 0.5, 0.5, 0.5]], "relaxed_in": "r²SCAN", "starting_structure": "a calculated one from the Materials Project"}, "values": {"binding_energy_from_the_fermi_level_eV": 638.18, "binding_energy_shift_eV": -0.52, "initial_state_part_eV": -0.94, "screening_part_eV": 0.42, "counted_from": "the Fermi level", "reference_counted_from": "the Fermi level"}, "ground_state": {"method": "r²SCAN", "program": "our DFT code", "energy_above_hull_meV_per_atom": 1, "magnetic_order": "ferromagnetic"}, "notes_on_the_results": {"notes": ["The spins were started in the crystal's ferromagnetic order. The calculated moment on Mn, if it is real, would split the line into a multiplet. That is left out, since the level is averaged over both spins, so a spectrum's tallest peak may lie elsewhere.", "In the reference, the hole changes its atom's moment from 1.9 to 0.3 μB, which is part of the screening there."]}, "run_times": {"this_property": ["VASP, r²SCAN ground state with its core levels, 2 runs (spin-polarised): 3.0 min (4 atoms, 17×17×17 k-mesh) and 4.5 min (8 atoms, 896 k-points) on 16 vCPUs.", "VASP, r²SCAN ΔSCF core-level binding energy from a ground state and a core-hole run, 2 runs (32 atoms, 4×4×4 k-mesh, spin-polarised): 5.7 to 39 min each on 16 vCPUs (Intel Xeon).", "Together these used 14 vCPU-hours.", "Its runs, timed or not, include those on its reference."]}}